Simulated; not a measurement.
{"series": "On surfaces of ZrF₄, HCl hands one Cl to a metal atom, and leaves with one of the surface's halogen atoms", "what_changes": "the face or the site", "about": "These values are gathered from the members' own records, and the series may have further members that aren't given here. A pair of members is compared in the methods that have both. The methods disagree on it if two put it in opposite orders, each by more than any stated margin, and it's otherwise too close to tell if one is within that margin. Signs are counted likewise. A percentage is null where the mean size is within the margin. Agreement between methods doesn't show that they're right.", "quantities": [{"quantity": "the barrier from the lowest earlier minimum on the surface to the saddle, in eV", "methods_and_checks": ["A model of a step in thermal atomic layer etching. Materials and reagents are varied systematically, so this pair needn't be a known or workable etch. A star marks what is bound to the surface. Each gas is the one written molecule, though some would condense or form dimers, as those of Al and Ga do strongly. Plane-wave PAW DFT on slabs in the DFT code, with no zero-point terms. A learned potential proposed the structures, r²SCAN+rVV10 converged them, and any other method is a single point on those. This sort missed our check against the temperatures at which chlorosilanes begin to exchange Cl for F on fluoride powders, which tests only an order. Over 14 cases, the path's highest point over the free reagent in r²SCAN+rVV10 put 16 of 22 like pairs (73%) in the measured order, where the mark was 75% and chance gives 50%. No other reagent or sort of surface was tested. Si(CH₃)₄, which doesn't react, lay above SiCl₄ on 5 of the 5 fluorides that have both values, where the mark was 5 of 6. No single step's measured barrier was found. RPBE has no dispersion term, so can put a state that dispersion binds, as it does a large adsorbed molecule, far too high. The methods' agreement is therefore also counted without it. A search with twice the effort and another seed led DFT to a highest saddle or a product over 0.1 eV lower in 8 of 28 repeated cases (by up to 1.19 eV), and to another sort of outcome in 3. On bare oxides alone, it found a lower one in 4 of 7. "], "members": [{"member": "β-ZrF₄(-111)", "note": "F* + HCl → Cl* + HF. H goes to a terminal F of the same Zr atom. In r²SCAN+rVV10 this path's own products lie 0.2 eV above the saddle.", "r²SCAN+rVV10": 0.53, "HSE06-D3(BJ)": 0.6, "rev-vdW-DF2": 0.55, "RPBE": 0.52, "ωB97M-V": 0.7}, {"member": "β-ZrF₄(100)", "note": "F* + HCl → Cl* + HF. H goes to a terminal F of the same Zr atom. Another pose relaxed to a reacted state, so there may be an easier way. In r²SCAN+rVV10 this path's own products lie 0.3 eV above the saddle. Its own record lists a doubt.", "r²SCAN+rVV10": 0.57, "HSE06-D3(BJ)": 0.6, "rev-vdW-DF2": 0.52, "RPBE": 0.34, "ωB97M-V": 0.68}, {"member": "β-ZrF₄(100) with one added ZrF₄ unit", "note": "F* + HCl → Cl* + HF. H goes to a terminal F that isn't bonded to that Zr atom. In r²SCAN+rVV10 this path's own products lie 0.7 eV above the saddle. Its starting surface lies 0.1 eV above its lowest form. Its own record lists a doubt. It counts from the gas bound at another site. Its saddle is very loose, or another motion's.", "r²SCAN+rVV10": 0.32, "HSE06-D3(BJ)": 0.18, "rev-vdW-DF2": 0.14, "RPBE": -0.04, "ωB97M-V": 0.36}], "agreement": {"margin": 0.03, "all methods but RPBE": {"on_each_member's_sign": {"agree": 3, "disagree": 0}, "on_each_pair's_order": {"agree": 2, "disagree": 0, "too_close_to_tell": 1}}, "all methods": {"on_each_member's_sign": {"agree": 2, "disagree": 1}, "on_each_pair's_order": {"agree": 2, "disagree": 1}}, "HSE06-D3(BJ) against r²SCAN+rVV10": {"on_each_member's_sign": {"agree": 3, "disagree": 0}, "on_each_pair's_order": {"agree": 2, "disagree": 0, "too_close_to_tell": 1}, "mean_difference": -0.0133, "mean_absolute_difference_as_percent_of_the_mean_size": 16.9, "mean_absolute_difference_in_changes_between_members_as_percent_of_their_mean_size": 84.0}, "rev-vdW-DF2 against r²SCAN+rVV10": {"on_each_member's_sign": {"agree": 3, "disagree": 0}, "on_each_pair's_order": {"agree": 2, "disagree": 0, "too_close_to_tell": 1}, "mean_difference": -0.07, "mean_absolute_difference_as_percent_of_the_mean_size": 17.6, "mean_absolute_difference_in_changes_between_members_as_percent_of_their_mean_size": 80.0}, "ωB97M-V against r²SCAN+rVV10": {"on_each_member's_sign": {"agree": 3, "disagree": 0}, "on_each_pair's_order": {"agree": 2, "disagree": 0, "too_close_to_tell": 1}, "mean_difference": 0.107, "mean_absolute_difference_as_percent_of_the_mean_size": 22.5, "mean_absolute_difference_in_changes_between_members_as_percent_of_their_mean_size": 52.0}, "RPBE against r²SCAN+rVV10": {"on_each_member's_sign": {"agree": 2, "disagree": 1}, "on_each_pair's_order": {"agree": 2, "disagree": 1}, "mean_difference": -0.2, "mean_absolute_difference_as_percent_of_the_mean_size": 42.3, "mean_absolute_difference_in_changes_between_members_as_percent_of_their_mean_size": 140.0}}}, {"quantity": "the largest rise on the whole way from the reactants to the products, any desorption included, in eV", "methods_and_checks": ["A model of a step in thermal atomic layer etching. Materials and reagents are varied systematically, so this pair needn't be a known or workable etch. A star marks what is bound to the surface. Each gas is the one written molecule, though some would condense or form dimers, as those of Al and Ga do strongly. Plane-wave PAW DFT on slabs in the DFT code, with no zero-point terms. A learned potential proposed the structures, r²SCAN+rVV10 converged them, and any other method is a single point on those. This sort missed our check against the temperatures at which chlorosilanes begin to exchange Cl for F on fluoride powders, which tests only an order. Over 14 cases, the path's highest point over the free reagent in r²SCAN+rVV10 put 16 of 22 like pairs (73%) in the measured order, where the mark was 75% and chance gives 50%. No other reagent or sort of surface was tested. Si(CH₃)₄, which doesn't react, lay above SiCl₄ on 5 of the 5 fluorides that have both values, where the mark was 5 of 6. No single step's measured barrier was found. RPBE has no dispersion term, so can put a state that dispersion binds, as it does a large adsorbed molecule, far too high. The methods' agreement is therefore also counted without it. A search with twice the effort and another seed led DFT to a highest saddle or a product over 0.1 eV lower in 8 of 28 repeated cases (by up to 1.19 eV), and to another sort of outcome in 3. On bare oxides alone, it found a lower one in 4 of 7. "], "members": [{"member": "β-ZrF₄(-111)", "note": "F* + HCl → Cl* + HF. H goes to a terminal F of the same Zr atom. In r²SCAN+rVV10 this path's own products lie 0.2 eV above the saddle.", "r²SCAN+rVV10": 0.68, "HSE06-D3(BJ)": 0.6, "rev-vdW-DF2": 0.62, "RPBE": 0.63, "ωB97M-V": 0.7}, {"member": "β-ZrF₄(100)", "note": "F* + HCl → Cl* + HF. H goes to a terminal F of the same Zr atom. Another pose relaxed to a reacted state, so there may be an easier way. In r²SCAN+rVV10 this path's own products lie 0.3 eV above the saddle. Its own record lists a doubt.", "r²SCAN+rVV10": 0.92, "HSE06-D3(BJ)": 0.73, "rev-vdW-DF2": 0.76, "RPBE": 0.53, "ωB97M-V": 0.87}, {"member": "β-ZrF₄(100) with one added ZrF₄ unit", "note": "F* + HCl → Cl* + HF. H goes to a terminal F that isn't bonded to that Zr atom. In r²SCAN+rVV10 this path's own products lie 0.7 eV above the saddle. Its rise runs up to a product that has a lower form."}], "agreement": {"margin": 0.03, "all methods but RPBE": {"on_each_member's_sign": {"agree": 2, "disagree": 0}, "on_each_pair's_order": {"agree": 1, "disagree": 0}}, "all methods": {"on_each_member's_sign": {"agree": 2, "disagree": 0}, "on_each_pair's_order": {"agree": 0, "disagree": 1}}, "HSE06-D3(BJ) against r²SCAN+rVV10": {"on_each_member's_sign": {"agree": 2, "disagree": 0}, "on_each_pair's_order": {"agree": 1, "disagree": 0}, "mean_difference": -0.135, "mean_absolute_difference_as_percent_of_the_mean_size": 16.9, "mean_absolute_difference_in_changes_between_members_as_percent_of_their_mean_size": 45.8}, "rev-vdW-DF2 against r²SCAN+rVV10": {"on_each_member's_sign": {"agree": 2, "disagree": 0}, "on_each_pair's_order": {"agree": 1, "disagree": 0}, "mean_difference": -0.11, "mean_absolute_difference_as_percent_of_the_mean_size": 13.8, "mean_absolute_difference_in_changes_between_members_as_percent_of_their_mean_size": 41.7}, "ωB97M-V against r²SCAN+rVV10": {"on_each_member's_sign": {"agree": 2, "disagree": 0}, "on_each_pair's_order": {"agree": 1, "disagree": 0}, "mean_difference": -0.015, "mean_absolute_difference_as_percent_of_the_mean_size": 4.4, "mean_absolute_difference_in_changes_between_members_as_percent_of_their_mean_size": 29.2}, "RPBE against r²SCAN+rVV10": {"on_each_member's_sign": {"agree": 2, "disagree": 0}, "on_each_pair's_order": {"agree": 0, "disagree": 1}, "mean_difference": -0.22, "mean_absolute_difference_as_percent_of_the_mean_size": 27.5, "mean_absolute_difference_in_changes_between_members_as_percent_of_their_mean_size": 141.7}}}, {"quantity": "the saddle's energy from the gas, in eV", "methods_and_checks": ["A model of a step in thermal atomic layer etching. Materials and reagents are varied systematically, so this pair needn't be a known or workable etch. A star marks what is bound to the surface. Each gas is the one written molecule, though some would condense or form dimers, as those of Al and Ga do strongly. Plane-wave PAW DFT on slabs in the DFT code, with no zero-point terms. A learned potential proposed the structures, r²SCAN+rVV10 converged them, and any other method is a single point on those. This sort missed our check against the temperatures at which chlorosilanes begin to exchange Cl for F on fluoride powders, which tests only an order. Over 14 cases, the path's highest point over the free reagent in r²SCAN+rVV10 put 16 of 22 like pairs (73%) in the measured order, where the mark was 75% and chance gives 50%. No other reagent or sort of surface was tested. Si(CH₃)₄, which doesn't react, lay above SiCl₄ on 5 of the 5 fluorides that have both values, where the mark was 5 of 6. No single step's measured barrier was found. RPBE has no dispersion term, so can put a state that dispersion binds, as it does a large adsorbed molecule, far too high. The methods' agreement is therefore also counted without it. A search with twice the effort and another seed led DFT to a highest saddle or a product over 0.1 eV lower in 8 of 28 repeated cases (by up to 1.19 eV), and to another sort of outcome in 3. On bare oxides alone, it found a lower one in 4 of 7. "], "members": [{"member": "β-ZrF₄(-111)", "note": "F* + HCl → Cl* + HF. H goes to a terminal F of the same Zr atom. In r²SCAN+rVV10 this path's own products lie 0.2 eV above the saddle.", "r²SCAN+rVV10": 0.12, "HSE06-D3(BJ)": 0.21, "rev-vdW-DF2": 0.23, "RPBE": 0.63, "ωB97M-V": 0.31}, {"member": "β-ZrF₄(100)", "note": "F* + HCl → Cl* + HF. H goes to a terminal F of the same Zr atom. Another pose relaxed to a reacted state, so there may be an easier way. In r²SCAN+rVV10 this path's own products lie 0.3 eV above the saddle. Its own record lists a doubt.", "r²SCAN+rVV10": -0.09, "HSE06-D3(BJ)": 0.04, "rev-vdW-DF2": 0.04, "RPBE": 0.53, "ωB97M-V": 0.08}, {"member": "β-ZrF₄(100) with one added ZrF₄ unit", "note": "F* + HCl → Cl* + HF. H goes to a terminal F that isn't bonded to that Zr atom. In r²SCAN+rVV10 this path's own products lie 0.7 eV above the saddle. Its starting surface lies 0.1 eV above its lowest form. Its own record lists a doubt. Its saddle is very loose, or another motion's.", "r²SCAN+rVV10": -0.36, "HSE06-D3(BJ)": -0.4, "rev-vdW-DF2": -0.34, "RPBE": -0.11, "ωB97M-V": -0.2}], "agreement": {"margin": 0.03, "all methods but RPBE": {"on_each_member's_sign": {"agree": 2, "disagree": 1}, "on_each_pair's_order": {"agree": 3, "disagree": 0}}, "all methods": {"on_each_member's_sign": {"agree": 2, "disagree": 1}, "on_each_pair's_order": {"agree": 3, "disagree": 0}}, "HSE06-D3(BJ) against r²SCAN+rVV10": {"on_each_member's_sign": {"agree": 2, "disagree": 1}, "on_each_pair's_order": {"agree": 3, "disagree": 0}, "mean_difference": 0.06, "mean_absolute_difference_as_percent_of_the_mean_size": 45.6, "mean_absolute_difference_in_changes_between_members_as_percent_of_their_mean_size": 35.4}, "rev-vdW-DF2 against r²SCAN+rVV10": {"on_each_member's_sign": {"agree": 2, "disagree": 1}, "on_each_pair's_order": {"agree": 3, "disagree": 0}, "mean_difference": 0.0867, "mean_absolute_difference_as_percent_of_the_mean_size": 45.6, "mean_absolute_difference_in_changes_between_members_as_percent_of_their_mean_size": 22.9}, "ωB97M-V against r²SCAN+rVV10": {"on_each_member's_sign": {"agree": 2, "disagree": 1}, "on_each_pair's_order": {"agree": 3, "disagree": 0}, "mean_difference": 0.173, "mean_absolute_difference_as_percent_of_the_mean_size": 91.2, "mean_absolute_difference_in_changes_between_members_as_percent_of_their_mean_size": 6.3}, "RPBE against r²SCAN+rVV10": {"on_each_member's_sign": {"agree": 2, "disagree": 1}, "on_each_pair's_order": {"agree": 3, "disagree": 0}, "mean_difference": 0.46, "mean_absolute_difference_as_percent_of_the_mean_size": 242.1, "mean_absolute_difference_in_changes_between_members_as_percent_of_their_mean_size": 77.1}}}, {"quantity": "the adsorption energy, in eV", "methods_and_checks": ["A model of a step in thermal atomic layer etching. Materials and reagents are varied systematically, so this pair needn't be a known or workable etch. A star marks what is bound to the surface. Each gas is the one written molecule, though some would condense or form dimers, as those of Al and Ga do strongly. Plane-wave PAW DFT on slabs in the DFT code, with no zero-point terms. A learned potential proposed the structures, r²SCAN+rVV10 converged them, and any other method is a single point on those. This sort missed our check against the temperatures at which chlorosilanes begin to exchange Cl for F on fluoride powders, which tests only an order. Over 14 cases, the path's highest point over the free reagent in r²SCAN+rVV10 put 16 of 22 like pairs (73%) in the measured order, where the mark was 75% and chance gives 50%. No other reagent or sort of surface was tested. Si(CH₃)₄, which doesn't react, lay above SiCl₄ on 5 of the 5 fluorides that have both values, where the mark was 5 of 6. No single step's measured barrier was found. RPBE has no dispersion term, so can put a state that dispersion binds, as it does a large adsorbed molecule, far too high. The methods' agreement is therefore also counted without it. A search with twice the effort and another seed led DFT to a highest saddle or a product over 0.1 eV lower in 8 of 28 repeated cases (by up to 1.19 eV), and to another sort of outcome in 3. On bare oxides alone, it found a lower one in 4 of 7. "], "members": [{"member": "β-ZrF₄(-111)", "note": "F* + HCl → Cl* + HF.", "r²SCAN+rVV10": -0.41, "HSE06-D3(BJ)": -0.39, "rev-vdW-DF2": -0.33, "RPBE": 0.11, "ωB97M-V": -0.39}, {"member": "β-ZrF₄(100)", "note": "F* + HCl → Cl* + HF. Its own record lists a doubt.", "r²SCAN+rVV10": -0.66, "HSE06-D3(BJ)": -0.56, "rev-vdW-DF2": -0.48, "RPBE": 0.2, "ωB97M-V": -0.6}, {"member": "β-ZrF₄(100) with one added ZrF₄ unit", "note": "F* + HCl → Cl* + HF. Its starting surface lies 0.1 eV above its lowest form. Its own record lists a doubt.", "r²SCAN+rVV10": -0.68, "HSE06-D3(BJ)": -0.58, "rev-vdW-DF2": -0.47, "RPBE": 0.24, "ωB97M-V": -0.56}], "agreement": {"margin": 0.03, "all methods but RPBE": {"on_each_member's_sign": {"agree": 3, "disagree": 0}, "on_each_pair's_order": {"agree": 2, "disagree": 0, "too_close_to_tell": 1}}, "all methods": {"on_each_member's_sign": {"agree": 0, "disagree": 3}, "on_each_pair's_order": {"agree": 0, "disagree": 2, "too_close_to_tell": 1}}, "HSE06-D3(BJ) against r²SCAN+rVV10": {"on_each_member's_sign": {"agree": 3, "disagree": 0}, "on_each_pair's_order": {"agree": 2, "disagree": 0, "too_close_to_tell": 1}, "mean_difference": 0.0733, "mean_absolute_difference_as_percent_of_the_mean_size": 12.6, "mean_absolute_difference_in_changes_between_members_as_percent_of_their_mean_size": 29.6}, "rev-vdW-DF2 against r²SCAN+rVV10": {"on_each_member's_sign": {"agree": 3, "disagree": 0}, "on_each_pair's_order": {"agree": 2, "disagree": 0, "too_close_to_tell": 1}, "mean_difference": 0.157, "mean_absolute_difference_as_percent_of_the_mean_size": 26.9, "mean_absolute_difference_in_changes_between_members_as_percent_of_their_mean_size": 48.1}, "ωB97M-V against r²SCAN+rVV10": {"on_each_member's_sign": {"agree": 3, "disagree": 0}, "on_each_pair's_order": {"agree": 2, "disagree": 0, "too_close_to_tell": 1}, "mean_difference": 0.0667, "mean_absolute_difference_as_percent_of_the_mean_size": 11.4, "mean_absolute_difference_in_changes_between_members_as_percent_of_their_mean_size": 37.0}, "RPBE against r²SCAN+rVV10": {"on_each_member's_sign": {"agree": 0, "disagree": 3}, "on_each_pair's_order": {"agree": 0, "disagree": 2, "too_close_to_tell": 1}, "mean_difference": 0.767, "mean_absolute_difference_as_percent_of_the_mean_size": 131.4, "mean_absolute_difference_in_changes_between_members_as_percent_of_their_mean_size": 148.1}}}, {"quantity": "the reaction energy, in eV", "methods_and_checks": ["A model of a step in thermal atomic layer etching. Materials and reagents are varied systematically, so this pair needn't be a known or workable etch. A star marks what is bound to the surface. Each gas is the one written molecule, though some would condense or form dimers, as those of Al and Ga do strongly. Plane-wave PAW DFT on slabs in the DFT code, with no zero-point terms. A learned potential proposed the structures, r²SCAN+rVV10 converged them, and any other method is a single point on those. This sort missed our check against the temperatures at which chlorosilanes begin to exchange Cl for F on fluoride powders, which tests only an order. Over 14 cases, the path's highest point over the free reagent in r²SCAN+rVV10 put 16 of 22 like pairs (73%) in the measured order, where the mark was 75% and chance gives 50%. No other reagent or sort of surface was tested. Si(CH₃)₄, which doesn't react, lay above SiCl₄ on 5 of the 5 fluorides that have both values, where the mark was 5 of 6. No single step's measured barrier was found. RPBE has no dispersion term, so can put a state that dispersion binds, as it does a large adsorbed molecule, far too high. The methods' agreement is therefore also counted without it. A search with twice the effort and another seed led DFT to a highest saddle or a product over 0.1 eV lower in 8 of 28 repeated cases (by up to 1.19 eV), and to another sort of outcome in 3. On bare oxides alone, it found a lower one in 4 of 7. "], "members": [{"member": "β-ZrF₄(-111)", "note": "F* + HCl → Cl* + HF.", "r²SCAN+rVV10": 0.27, "HSE06-D3(BJ)": 0.19, "rev-vdW-DF2": 0.29, "RPBE": 0.35, "ωB97M-V": 0.29}, {"member": "β-ZrF₄(100)", "note": "F* + HCl → Cl* + HF. Its own record lists a doubt.", "r²SCAN+rVV10": 0.25, "HSE06-D3(BJ)": 0.18, "rev-vdW-DF2": 0.27, "RPBE": 0.39, "ωB97M-V": 0.27}, {"member": "β-ZrF₄(100) with one added ZrF₄ unit", "note": "F* + HCl → Cl* + HF. The surfaces before and after are each in the lowest form that was found with the ligand on that atom, and not the path's own. Any moves count from a rebuilt surface, 0.06 eV below the prepared one in r²SCAN+rVV10, in which the Zr atom has 6 F as neighbours. r²SCAN+rVV10 chose those forms, and in rev-vdW-DF2, RPBE and HSE06-D3(BJ) the path's own starting surface is lower, and in RPBE the path's own product is lower. Its own record lists a doubt.", "r²SCAN+rVV10": 0.25, "rev-vdW-DF2": 0.28, "RPBE": 0.33, "HSE06-D3(BJ)": 0.18, "ωB97M-V": 0.28}], "agreement": {"margin": 0.03, "all methods but RPBE": {"on_each_member's_sign": {"agree": 3, "disagree": 0}, "on_each_pair's_order": {"agree": 0, "disagree": 0, "too_close_to_tell": 3}}, "all methods": {"on_each_member's_sign": {"agree": 3, "disagree": 0}, "on_each_pair's_order": {"agree": 0, "disagree": 0, "too_close_to_tell": 3}}, "HSE06-D3(BJ) against r²SCAN+rVV10": {"on_each_member's_sign": {"agree": 3, "disagree": 0}, "on_each_pair's_order": {"agree": 0, "disagree": 0, "too_close_to_tell": 3}, "mean_difference": -0.0733, "mean_absolute_difference_as_percent_of_the_mean_size": 28.6, "mean_absolute_difference_in_changes_between_members_as_percent_of_their_mean_size": null}, "rev-vdW-DF2 against r²SCAN+rVV10": {"on_each_member's_sign": {"agree": 3, "disagree": 0}, "on_each_pair's_order": {"agree": 0, "disagree": 0, "too_close_to_tell": 3}, "mean_difference": 0.0233, "mean_absolute_difference_as_percent_of_the_mean_size": 9.1, "mean_absolute_difference_in_changes_between_members_as_percent_of_their_mean_size": null}, "ωB97M-V against r²SCAN+rVV10": {"on_each_member's_sign": {"agree": 3, "disagree": 0}, "on_each_pair's_order": {"agree": 0, "disagree": 0, "too_close_to_tell": 3}, "mean_difference": 0.0233, "mean_absolute_difference_as_percent_of_the_mean_size": 9.1, "mean_absolute_difference_in_changes_between_members_as_percent_of_their_mean_size": null}, "RPBE against r²SCAN+rVV10": {"on_each_member's_sign": {"agree": 3, "disagree": 0}, "on_each_pair's_order": {"agree": 0, "disagree": 0, "too_close_to_tell": 3}, "mean_difference": 0.1, "mean_absolute_difference_as_percent_of_the_mean_size": 39.0, "mean_absolute_difference_in_changes_between_members_as_percent_of_their_mean_size": null}}}]}